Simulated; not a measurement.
{"formula": "CsCu2I3", "space_group": "Cmcm", "property": "the band gap in LAK, TASK, mTASK or HLE17, semilocal stand-ins for a hybrid", "method": {"name": "a meta-GGA made for gaps, starting from the crystal as relaxed in r²SCAN+rVV10", "program": "VASP 6.6.1", "settings": {"functional": "HLE17"}, "run_in": "HLE17", "in_general": "Each meta-GGA is self-consistent on the ground state's structure and magnetic order, without spin–orbit coupling. Against measured gaps, our mean signed errors for s–p semiconductors and for insulators over 4.5 eV were: TASK +0.1 and −0.5 eV, mTASK +0.4 and +0.5, LAK −0.2 and −2.4, HLE17 −0.3 and −1.7, and r²SCAN −0.6 and −2.5. All were low for oxides with empty d shells, and TASK averaged −0.7 in oxides and fluorides. VASP gives the levels, and our own scripts find the band edges. Any check in GPAW calls Libxc through a wrapper of our own for LAK and HLE17, and makes some of its PAW files afresh.", "caveats": ["HLE17's authors scaled its exchange and correlation empirically, partly to match semiconductors' measured band gaps, and this crystal may have been among those used."]}, "structure": {"cell": {"a": 10.077, "b": 13.066, "c": 6.178}, "sites": [["Cs", "4c", 0, 0.1625, 0.25], ["Cu", "8e", 0.3709, 0, 0], ["I", "4c", 0, 0.63, 0.25], ["I", "8g", 0.2219, 0.8846, 0.25]], "relaxed_in": "r²SCAN+rVV10", "starting_structure": "a measured one from the Crystallography Open Database"}, "values": {"band_gap_in_HLE17_in_eV": 3.06, "excess_of_the_least_direct_gap_over_the_band_gap_in_HLE17_in_eV": 0}, "notes_on_the_results": {"notes": ["Band gap in HLE17, by VASP, on the structure that r²SCAN+rVV10 gave: 3.06 eV, direct, at Γ.", "Band gap in r²SCAN+rVV10 itself, by our DFT code in the ground state: 2.35 eV, direct, at Γ."]}, "run_times": {"this_calculation": ["VASP, HLE17 ground state and band-edge search (12 atoms, 24 k-points): 7.5 min on 16 vCPUs (AMD EPYC)."]}}